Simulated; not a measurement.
{"formula": "BaSr(O2)2", "space_group": "C2/m", "property": "band gap under pressure", "method": {"name": "r²SCAN, from cells of slightly less and more volume with the shape and atoms relaxed, at 0 K", "program": "dft", "known_error": "In our tests of r²SCAN on nine mostly stiff crystals without moments, the gap's dE/d ln V was on average 1.0 eV from the measured one and its dE/dP 7 meV per GPa, though a soft crystal's error per GPa can be many times that."}, "notes": ["The remaining notes are on the crystal's structure and ground state.", "The gap in r²SCAN is typically 20 to 30% too narrow, by our tests."], "caution": "Some of these results are doubtful; see the notes after them.", "structure": {"cell": {"a": 6.689, "b": 5.196, "c": 5.378, "beta": 91.02}, "sites": [["Ba", "2a", 0, 0, 0], ["Sr", "2d", 0, 0.5, 0.5], ["O", "4i", 0.1111, 0, 0.4974], ["O", "4i", 0.3957, 0, 0.044]], "relaxed_in": "r²SCAN", "starting_structure": "a calculated one from the Open Quantum Materials Database"}, "values": {"gap_slope_with_pressure_meV_per_GPa": null, "gap_slope_with_log_volume_eV": null, "least_direct_gap_slope_with_log_volume_eV": null, "hydrostatic_bulk_modulus_GPa": 42.2}, "ground_state": {"method": "r²SCAN", "program": "dft", "energy_above_hull_meV_per_atom": 37, "band_gap_eV": 3.5, "magnetic_order": "none"}, "notes_on_the_results": {"notes": ["With 2% less and more volume (steps of 0.02 in ln V), and the shape and atoms relaxed, the pressure changes by +0.97 and −0.72 GPa, which is a bulk modulus of 42.2 GPa. Each 1% of volume changes a by −0.17%, b by 0.00% and c by 1.18%, and the angles too.", "The r²SCAN gap changes by −222 meV when squeezed and by −126 meV when stretched. Those make no single slope. The squeezed side alone gives a dE/d ln V of 11.09 eV and the stretched side −6.30, and neither counts as a result.", "The least direct gap changes by −295 meV when squeezed and by −110 meV when stretched. Those make no single slope. The squeezed side alone gives a dE/d ln V of 14.76 eV and the stretched side −5.52, and neither counts as a result."]}, "run_times": {"this_property": ["r²SCAN relaxation in a fixed cell, 9 runs (6 atoms, 392 k-points): from 8 s (1 step) to 13 s (4 steps) on 16 vCPUs (AMD EPYC), summing to 88 s.", "r²SCAN single point with band energies, 3 runs (6 atoms, bands at 88 k-points): from 9 s (100 k-points) to 10 s (108 k-points) on 4 vCPUs (AMD EPYC), summing to 29 s.", "Together these used 25 vCPU-minutes."]}}